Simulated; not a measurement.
{"material": "amorphous SiO₂", "defect": "interstitial Ca", "method": "These results are calculated by density functional theory, in the hybrid HSE06 unless a key names another functional. The film is modelled by 6 periodic cells, with no surface, which were chosen from 12 for a low energy, a wide gap and few dangling bonds. First the learned potential PET-MAD-S 1.6 quenched them from the melt at about 80 K/ps, with springs to keep hot anions from pairing. r²SCAN then aged each by keeping whichever of over 100 local disturbances lowered it, and r²SCAN+rVV10 relaxed it to zero stress. Plain r²SCAN then relaxed its atoms once more. Each site is a random hollow of a cell. The film only relaxes about the defect, and isn't melted or annealed with it, so an impurity that was there during growth may be bonded otherwise. The search can move the defect by a bond or more, and to another place at each charge. Our plane-wave PAW DFT code relaxed each charge at fixed volume and spin, first in r²SCAN (500 eV) from distorted starts and from the neighbouring charges' structures, and then in HSE06 (450 eV) from the best of those, at the k-point (¼, ¼, ¼), with Γ too for the band edges. Spin–orbit coupling and zero-point motion are left out. Charged cells have Kumagai and Oba's correction, and vertical levels that of Gake et al., both in our own code, with the film's dielectric constants from perturbation theory in r²SCAN, at Γ in one to three of its cells.", "known_error": "In our tests, mostly on vacancies, H and main-group guests in oxides and nitrides, a site's thermodynamic level in HSE06 moved by 0.05 eV in VASP at the same structures (root mean square), by 0.2 in a cell four times as large, and by 0.2 with 60% more starts, which moved a mean of six sites by 0.1. Most hardly moved, and a few by 1 eV or more. Those starts moved HSE06's vertical levels by 0.4 eV, and formation energies in both HSE06 and r²SCAN by 0.2, apart from two sites in Si₃N₄. Where we compared them, HSE06's gaps of such cells lay from about 1.5 eV under measured ones (SiO₂ and AlN) to about 1 over (Nb₂O₅), so whether a level near an edge is in a real film's gap isn't settled.", "check_against_measurements": "In HSE06, eleven vertical levels in amorphous oxides were 0.9 eV from measured absorption, photoemission and detrapping energies (root mean square), which misses our bar of 0.6, though an absorption also has the attraction that these leave out. The error in a change was 1.2 eV, against 2.1 for predicting none. HSE06's thermodynamic levels in two silicate glasses failed against redox potentials in melts: under 80% of pairs were in order, and changes were worse than predicting none. A melt compensates each charge and these cells don't, and the errors follow the defect's charge, by about 1 eV for each unit.", "warnings": ["Some of these results are doubtful; see the notes after them."], "definitions": "A level is the Fermi level at which two relaxed charges are equal in energy, whatever barrier lies between them. A vertical level keeps the atoms of its first charge, and has no attraction between electron and hole. Each method's edges are its own highest filled and lowest empty levels of the same cell with nothing added. They can be tail states, and they and the film's own traps can lie on the miscoordinated atoms that a fast quench leaves. U is the level at which a charge gains an electron less that at which it loses one. It is given only at sites where every carrier is on or beside the defect, and the spin on the Ca changes in both steps with no bond between anions made or broken, so its mean needn't be the difference of the mean levels. A carrier counts as spread if under about half of it lies in a sphere of 15 atoms' volume. So small a cell can't hold a shallow, hydrogen-like state. A state with no unpaired electron is spin-restricted. Each method has its own state of each charge, which is the lowest that it found, except that one with a spread carrier has to be 0.7 eV lower to count, and one with a carrier trapped elsewhere 0.5 eV. Charges that weren't tried can be lower, as the film itself can trap further carriers. A bond is any contact within 0.45 Å of the covalent radii's sum that no third atom bridges at over 80°. Formation energies have the Fermi level at the method's own valence edge, and exchange atoms with fcc Ca. They leave out what the glass itself gained, where undoing the defect shows a gain. If the Ca held all the change, its formal valence would be the charge. An atom's spin or share is that in its Voronoi cell.", "charges_tried": ["+2", "+1", "0"], "site": "6 of 6", "place_angstrom": [5.71, 4.87, 8.82], "the_host_cells_atoms_by_number_of_bonds_in_r2scan": {"O": {"2": 72}, "Si": {"4": 36}}, "structure_before_relaxing_made_from_the_r2scan_host": {"lattice_angstrom": [[11.895, -0.315, -0.535], [-0.315, 11.763, -0.245], [-0.535, -0.245, 11.568]], "positions_angstrom": {"O1": [7.01, 2.31, 7.44], "O2": [3.79, 7.68, 5.48], "O3": [6.27, 6.72, 5.61], "O4": [5.13, 6.77, 0.76], "O5": [3.93, 9.84, 2.13], "O6": [6.2, 2.15, 0.77], "O7": [4.77, 0.91, 2.58], "O8": [8.99, 0.63, 6.83], "O9": [10.83, 5.07, 5.82], "O10": [11.4, 1.51, 8.77], "O11": [4.18, 3.23, 3.4], "O12": [0.66, 2.2, 5.0], "O13": [10.05, 10.08, 6.47], "O14": [0.04, 6.63, 8.41], "O15": [2.13, 10.5, 0.28], "O16": [8.41, 5.44, 6.81], "O17": [2.08, 1.24, 6.97], "O18": [3.14, 10.77, 6.29], "O19": [2.69, 3.73, 0.5], "O20": [10.22, 3.77, 8.01], "O21": [8.09, 3.7, -0.16], "O22": [11.34, 9.87, 0.41], "O23": [8.19, 1.07, -0.55], "O24": [7.39, 6.51, 1.95], "O25": [7.14, 1.1, 5.07], "O26": [2.71, 5.65, 10.67], "O27": [1.07, 5.8, 0.58], "O28": [11.13, 7.71, 5.82], "O29": [10.66, 0.18, 4.89], "O30": [2.34, 1.82, 2.39], "O31": [4.39, 5.68, 4.0], "O32": [10.57, 6.44, 10.13], "O33": [2.72, 7.92, 7.86], "O34": [10.15, 0.17, 10.63], "O35": [3.76, 1.35, 0.21], "O36": [8.92, 3.07, 5.81], "O37": [5.31, 3.92, 5.64], "O38": [3.78, 5.61, 7.1], "O39": [8.96, 4.37, 2.26], "O40": [5.44, 11.28, 0.52], "O41": [9.53, -0.34, 1.28], "O42": [0.64, 4.11, 9.96], "O43": [2.88, 8.02, 0.55], "O44": [6.59, 4.36, 3.34], "O45": [10.07, 8.13, 8.19], "O46": [5.7, 10.63, 5.77], "O47": [10.46, 4.79, 0.2], "O48": [4.04, 7.93, 10.1], "O49": [5.84, 2.22, 9.77], "O50": [2.49, 10.02, 9.41], "O51": [0.55, 3.34, 7.46], "O52": [8.44, 6.0, 4.28], "O53": [2.68, 3.6, 5.96], "O54": [6.37, 9.0, 1.28], "O55": [4.45, 3.1, 7.88], "O56": [3.46, 1.0, 4.77], "O57": [0.42, 8.62, 10.13], "O58": [10.0, 2.28, 0.91], "O59": [5.52, 7.82, 3.32], "O60": [1.1, 1.72, 0.12], "O61": [11.25, 7.17, 1.14], "O62": [8.12, 10.59, 4.76], "O63": [6.15, 10.86, 3.13], "O64": [8.51, 7.96, 6.07], "O65": [1.36, 9.08, 2.39], "O66": [5.13, 0.51, 7.88], "O67": [4.7, 9.65, 8.07], "O68": [0.16, 11.23, 9.79], "O69": [-0.16, 0.5, 3.05], "O70": [0.94, 11.39, 4.85], "O71": [10.65, 9.41, 2.6], "O72": [1.41, 6.48, 6.14], "Si73": [6.69, 2.12, 11.11], "Si74": [2.58, 0.16, 5.86], "Si75": [11.22, 7.31, 8.96], "Si76": [-0.22, 8.99, 2.05], "Si77": [2.59, 9.38, 1.37], "Si78": [11.45, 6.03, 0.0], "Si79": [4.05, 4.07, 6.67], "Si80": [5.48, 10.26, 1.8], "Si81": [9.93, 8.48, 6.62], "Si82": [5.12, 0.99, 1.01], "Si83": [1.14, 10.05, 10.3], "Si84": [6.65, 11.24, 4.6], "Si85": [9.39, 3.79, 0.82], "Si86": [8.01, 1.81, 6.27], "Si87": [10.57, 10.74, 1.59], "Si88": [7.88, 6.53, 5.71], "Si89": [9.61, 0.86, 0.18], "Si90": [4.62, 10.83, 6.95], "Si91": [1.51, 4.69, 11.2], "Si92": [9.32, 11.23, 5.64], "Si93": [5.01, 7.03, 4.63], "Si94": [6.11, 7.49, 1.82], "Si95": [2.91, 6.91, 6.63], "Si96": [7.85, 5.31, 2.94], "Si97": [2.47, 2.16, 0.8], "Si98": [-0.25, 3.35, 8.85], "Si99": [0.13, 0.71, 4.62], "Si100": [1.46, 2.62, 6.36], "Si101": [9.59, 4.33, 6.61], "Si102": [5.17, 4.27, 4.07], "Si103": [5.61, 2.02, 8.21], "Si104": [-0.3, 0.79, 10.53], "Si105": [3.52, 8.88, 8.88], "Si106": [3.64, 1.73, 3.36], "Si107": [3.45, 6.96, 11.27], "Si108": [-0.07, 6.61, 6.78], "Ca109": [5.71, 4.87, 8.82]}}, "gap_in_hse06_ev": 7.48, "gap_in_r2scan_ev": 6.37, "levels": [{"charges": "+2/+1", "above_valence_edge_in_hse06_ev": 5.24, "below_conduction_edge_in_hse06_ev": 2.24, "above_valence_edge_in_r2scan_ev": 4.32}, {"charges": "+1/0", "above_valence_edge_in_hse06_ev": 4.82, "below_conduction_edge_in_hse06_ev": 2.66, "above_valence_edge_in_r2scan_ev": 4.02}, {"charges": "+2/0", "above_valence_edge_in_hse06_ev": 5.03, "below_conduction_edge_in_hse06_ev": 2.45, "above_valence_edge_in_r2scan_ev": 4.17}], "vertical_levels": [{"from_charge": "+2", "to_charge": "+1", "above_valence_edge_in_hse06_ev": 6.37, "below_conduction_edge_in_hse06_ev": 1.11}, {"from_charge": "+1", "to_charge": "+2", "above_valence_edge_in_hse06_ev": 4.41, "below_conduction_edge_in_hse06_ev": 3.07}, {"from_charge": "+1", "to_charge": "0", "above_valence_edge_in_hse06_ev": 7.14, "below_conduction_edge_in_hse06_ev": 0.34}, {"from_charge": "0", "to_charge": "+1", "above_valence_edge_in_hse06_ev": 2.56, "below_conduction_edge_in_hse06_ev": 4.93}], "u_by_charge_in_hse06_ev": {"+1": -0.42}, "states_in_hse06": [{"charge": "+2", "unpaired_electrons": 0, "lowest_of_the_charges_tried_at_fermi_levels": "below 5.03 eV", "formation_energy_in_r2scan_ev": -8.06, "correction_included_in_hse06_ev": 2.12, "bonds_of_the_added_Ca": "O at 2.37, O at 2.38, O at 2.39, O at 2.58, O at 2.63, O at 2.70 Å", "unpaired_electrons_tried_in_either_method": [0], "starts": {"HSE06": 2, "r²SCAN": 10}, "largest_force_ev_per_angstrom": 0.02, "relaxed_positions_of_atoms_that_moved_over_0.15_angstrom": {"O6": [5.99, 2.21, 0.6], "O11": [4.25, 3.3, 3.17], "O21": [7.99, 3.68, -0.01], "O26": [2.86, 5.53, 10.86], "O29": [10.8, 0.1, 4.97], "O44": [6.49, 4.46, 3.1], "O49": [5.93, 2.34, 9.71], "O56": [3.55, 1.14, 4.77], "O70": [1.09, 11.42, 4.73], "Ca109": [4.47, 4.12, 12.51]}}, {"charge": "+1", "unpaired_electrons": 1, "carriers": "on or beside the defect", "formation_energy_in_r2scan_ev": -3.74, "correction_included_in_hse06_ev": 0.64, "bonds_of_the_added_Ca": "O at 2.53, O at 2.58, O at 2.60, O at 2.71, O at 2.71 Å", "atoms_with_most_spin": [{"atom": "Ca109", "spin": 0.55}], "other_minima": [{"uncorrected_energy_over_this_in_hse06_ev": 0.34, "unpaired_electrons": 1}, {"uncorrected_energy_over_this_in_hse06_ev": 0.57, "unpaired_electrons": 1, "carriers": "some trapped elsewhere in the film"}], "unpaired_electrons_tried_in_either_method": [1], "starts": {"HSE06": 3, "r²SCAN": 20}, "largest_force_ev_per_angstrom": 0.012, "relaxed_positions_of_atoms_that_moved_over_0.15_angstrom": {"O11": [4.04, 3.29, 3.4], "O47": [10.34, 4.86, 0.12], "O52": [8.4, 5.82, 4.35], "Ca109": [8.31, 5.12, 9.48]}}, {"charge": "0", "unpaired_electrons": 0, "carriers": "on or beside the defect", "lowest_of_the_charges_tried_at_fermi_levels": "above 5.03 eV", "formation_energy_in_r2scan_ev": 0.28, "bonds_of_the_added_Ca": "O at 2.09, O at 2.73, Si at 2.77, O at 2.78, O at 2.87 Å", "other_minima": [{"uncorrected_energy_over_this_in_hse06_ev": -0.06, "unpaired_electrons": 0, "carriers": "some trapped elsewhere in the film"}], "unpaired_electrons_tried_in_either_method": [0, 2], "starts": {"HSE06": 2, "r²SCAN": 31}, "largest_force_ev_per_angstrom": 0.04, "relaxed_positions_of_atoms_that_moved_over_0.15_angstrom": {"O2": [3.37, 7.79, 5.22], "O3": [5.89, 7.15, 5.17], "O4": [5.29, 6.8, 0.47], "O5": [3.91, 10.17, 1.89], "O6": [6.7, 2.29, 0.74], "O7": [5.13, 1.35, 2.64], "O8": [8.9, 0.43, 6.93], "O9": [10.94, 4.79, 5.76], "O10": [11.31, 1.37, 8.83], "O11": [3.67, 3.28, 3.43], "O12": [0.64, 2.09, 5.12], "O13": [9.78, 9.76, 6.68], "O14": [-0.01, 6.47, 8.39], "O15": [2.01, 10.38, 0.12], "O16": [6.81, 5.88, 7.29], "O17": [2.26, 1.18, 6.9], "O18": [3.29, 10.77, 6.19], "O20": [10.26, 3.63, 8.1], "O21": [8.39, 3.89, -0.37], "O23": [8.57, 1.24, -0.75], "O24": [7.17, 6.67, 2.28], "O28": [10.89, 7.48, 5.87], "O29": [10.81, -0.08, 5.26], "O30": [2.55, 1.46, 2.07], "O31": [3.99, 5.72, 3.87], "O32": [10.45, 6.11, 10.14], "O33": [2.65, 7.99, 7.69], "O34": [10.6, 0.51, 11.17], "O35": [4.3, 1.53, 0.14], "O36": [9.13, 2.84, 5.8], "O37": [5.15, 4.02, 5.45], "O38": [3.71, 5.73, 6.95], "O39": [8.6, 4.48, 2.31], "O40": [5.83, 11.49, 0.71], "O42": [0.64, 3.96, 10.05], "O44": [6.09, 4.37, 3.01], "O45": [9.75, 7.64, 8.22], "O46": [5.88, 10.64, 5.98], "O47": [10.57, 4.83, 0.64], "O48": [3.86, 7.97, 9.99], "O49": [6.06, 2.39, 9.69], "O50": [2.17, 9.94, 9.24], "O51": [0.64, 3.14, 7.6], "O52": [7.81, 5.55, 4.64], "O55": [4.58, 3.26, 7.83], "O56": [3.49, 0.86, 4.57], "O57": [0.17, 8.43, 10.14], "O58": [9.8, 2.37, 1.24], "O59": [4.86, 7.88, 2.91], "O60": [1.77, 1.46, -0.44], "O61": [11.37, 7.28, 1.02], "O63": [6.0, 10.75, 3.31], "O64": [8.24, 7.73, 6.03], "O67": [4.59, 9.78, 8.19], "O68": [-0.23, 10.98, 9.79], "O69": [-0.33, 0.49, 3.26], "Si73": [7.01, 2.25, 10.95], "Si74": [2.68, 0.1, 5.75], "Si75": [11.08, 7.04, 8.94], "Si81": [9.64, 8.16, 6.65], "Si82": [5.56, 1.22, 1.1], "Si83": [0.88, 9.89, 10.21], "Si85": [9.33, 3.9, 1.01], "Si88": [7.2, 6.48, 5.88], "Si89": [9.74, 1.01, 0.35], "Si92": [9.28, 11.02, 5.8], "Si93": [4.55, 7.17, 4.32], "Si94": [5.94, 7.56, 1.74], "Si95": [2.76, 6.96, 6.48], "Si96": [7.44, 5.27, 3.09], "Si97": [2.82, 2.05, 0.57], "Si98": [-0.24, 3.2, 8.93], "Si99": [0.12, 0.59, 4.81], "Si102": [4.76, 4.32, 3.91], "Si104": [-0.17, 0.71, 10.56], "Si105": [3.35, 8.92, 8.78], "Si108": [-0.18, 6.44, 6.75], "Ca109": [8.19, 5.29, 8.75]}}], "notes_on_the_results": {"warnings": ["HSE06 often shares a hole between two O in silica, as at five of our six sites of Al there, where spin resonance finds it on one."]}}